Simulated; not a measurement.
{"formula": "BiO2", "space_group": "Pmc2_1", "property": "effective masses", "method": {"name": "r²SCAN without spin–orbit coupling or phonons, as the bare bands' conductivity masses, averaged over each edge's carriers at 300 K", "program": "The DFT code and BoltzTraP2 26.3.1"}, "notes": ["A carrier's mass is the harmonic mean over directions.", "The distance to the next band is the least at one k-point, among the states within 0.1 eV of the edge.", "Spin–orbit coupling on its heavy atoms can change the masses markedly.", "Values are capped at 50 mₑ. A heavier mass is only rough, and the interpolation's noise can make it far too light.", "Coordinates of k are in the reciprocal axes of the conventional cell."], "caution": "Some of these results are doubtful; see the notes after them.", "structure": {"cell": {"a": 3.413, "b": 11.507, "c": 10.723}, "sites": [["Bi", "2a", 0, 0.1807, 0], ["Bi", "2a", 0, 0.3056, 0.4818], ["Bi", "2b", 0.5, 0.0928, 0.6482], ["Bi", "2b", 0.5, 0.399, 0.1583], ["O", "2a", 0, -0.0089, 0.5463], ["O", "2a", 0, 0.2234, 0.6569], ["O", "2a", 0, 0.3621, 1.0216], ["O", "2a", 0, 0.352, 0.2985], ["O", "2b", 0.5, 0.1675, 0.8791], ["O", "2b", 0.5, 0.2077, 0.1286], ["O", "2b", 0.5, 0.1847, 0.4634], ["O", "2b", 0.5, 0.4125, 0.5272]], "relaxed_in": "r²SCAN", "starting_structure": "a calculated one from the Materials Project"}, "values": {"electron_mass_mₑ": 1.3, "electron_masses_by_direction_mₑ": {"along a": 0.61, "along c": 1.6, "along b": 11}, "electron_density_of_states_mass_mₑ": 1.7, "effective_density_of_conduction_states_at_300_K_per_cm3": 5.5e+19, "conduction_bottom_at": "zone-boundary point k = (0, 0.5, 0)", "distance_to_the_next_conduction_band_eV": 0.04, "hole_mass_mₑ": 3.6, "hole_masses_by_direction_mₑ": {"along c": 2.0, "along a": 3.0, "along b": "over 50"}, "hole_density_of_states_mass_mₑ": 4.1, "effective_density_of_valence_states_at_300_K_per_cm3": 2.1e+20, "valence_top_at": "zone-boundary point k = (0.5, 0, 0)", "distance_to_the_next_valence_band_eV": 0.06}, "ground_state": {"method": "r²SCAN", "program": "dft", "energy_above_hull_meV_per_atom": 136, "magnetic_order": "none"}, "notes_on_the_results": {"notes": ["Holes, whose edge lies at the zone-boundary point k = (0.5, 0, 0): 2.03 mₑ along c, 3.02 along a and 520 along b, with a harmonic mean of 3.63. Their density-of-states mass, with all bands and valleys, is 4.08 mₑ. At the edge's own wavevector, the next band lies 0.22 eV lower. Among the states within 0.1 eV of the edge, that vertical distance falls to about 0.06 eV.", "The remaining notes are on the crystal's structure and ground state.", "The crystal's relaxation moved far from the starting structure.", "The crystal lies 136 meV per atom above another structure of this formula, a measured one (COD 9009765) in space group C2/c.", "At its size, the gap in r²SCAN is typically 20 to 40% too narrow, by our tests, and can be under half the real one."], "on_the_method": {"known_error": "We have no test on bands as narrow as its holes', whose masses depend strongly on the functional, and whose real carriers often hop as small polarons, while in our tests the electrons' masses of 12 semiconductors were 8% off HSE06's."}}, "run_times": {"this_property": ["r²SCAN single point with band energies, 6 runs (24 atoms, 24 k-points): from 19 s (bands at 32 k-points) to 1.9 min (bands at 320 k-points) on 16 vCPUs (AMD EPYC), summing to 7.1 min.", "r²SCAN single point with band energies (24 atoms, 24 k-points, bands at 1 k-point): 25 s on 4 vCPUs (AMD EPYC).", "BoltzTraP2, band interpolation and Boltzmann transport (24 atoms, 7 bands, 487 irreducible k-points): 10 s on 4 vCPUs (AMD EPYC).", "Together these used 1.9 vCPU-hours."]}}